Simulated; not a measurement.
{"formula": "ZrRu3Ga2", "space_group": "P-3m1", "property": "relaxed structure and formation energy", "method": {"name": "r²SCAN", "program": "dft", "known_error": "On alloys and other crystals with few anions or none in our tests, it missed measured formation enthalpies by 0.05 eV per atom and volumes by 1.5% on average. Its competing phases and elements may have used any of our builds. Put on one zero, their energies agreed within 0.13 meV per atom in nine of ten, but about one magnetic run in fifty ended in another state."}, "notes": ["A learned potential took the relaxation's first steps, and DFT finished it. No distortion of lower symmetry was looked for, except any that an order of spins or orbitals brings, so the crystal may be unstable against one.", "The hull is built from a list of measured and predicted phases of these elements, in the same method. Most of those were relaxed by a learned potential and then loosely by DFT, which in a few left the potential's cell as it was.", "In our tests the cohesive energies of 22 transition metals missed by 0.4 eV per atom on average, and a compound carries its elements' errors in proportion.", "The states at the Fermi level are averaged over about 0.1 eV.", "A label such as Ru1 counts that element's sites, in the structure's order.", "The formation energy is relative to ω-Zr (lower in r²SCAN than its usual form), hcp Ru and α-Ga.", "Our list of phases has no other structure of this formula, so none was compared."], "values": {"formation_energy_eV_per_atom": -0.549, "energy_above_hull_meV_per_atom": 0, "cohesive_energy_eV_per_atom": 5.59, "band_gap_eV": 0.0, "states_at_fermi_level_per_eV_per_atom": 0.59, "unenhanced_sommerfeld_coefficient_mJ_per_K2_per_mol_of_atoms": 1.4, "density_g_per_cm3": 10.05, "volume_Å3_per_atom": 14.7, "magnetic_order": "none", "dimensions_of_bonding": 3, "is_polar": false, "nearest_neighbours_Å": {"Ru–Ga": 2.59, "Zr–Ru": 2.64}, "neighbours": {"Zr": "8 Ru (2 at 2.64 and 6 at 2.73 Å) and 6 Ga at 3.04 Å", "Ru1": "2 Zr at 2.64 Å, 6 Ga at 2.72 Å and 6 Ru at 3.01 Å", "Ru2": "5 Ga (1 at 2.59, 3 at 2.62 and 1 at 2.68 Å), 3 Zr at 2.73 Å and 3 Ru at 3.01 Å", "Ga": "8 Ru at 2.59 to 2.72 Å and 3 Zr at 3.04 Å"}, "shortest_distances_of_other_pairs_Å": {"Ga–Ga": 3.19}, "lowest_mixture_of_other_formulas": [{"formula": "ZrRu4Ga3", "space_group": "R-3m", "share_of_atoms": 0.667, "formation_energy_eV_per_atom": -0.488, "structure_is_from": "Alexandria"}, {"formula": "Ru2ZrGa", "space_group": "Fm-3m", "share_of_atoms": 0.333, "formation_energy_eV_per_atom": -0.598, "structure_is_from": "the Materials Project"}], "energy_above_that_mixture_meV_per_atom": -25}, "structure": {"cell": {"a": 4.395, "c": 5.274}, "sites": [["Zr", "1a", 0, 0, 0], ["Ru", "1b", 0, 0, 0.5], ["Ru", "2d", "1/3", "2/3", 0.1916], ["Ga", "2d", "1/3", "2/3", 0.6834]], "relaxed_in": "r²SCAN", "before_relaxation": {"source": "a guess, made by putting other elements into another crystal's structure, and relaxing or resizing it with learned potentials", "space_group": "P-3m1", "cell": {"a": 4.383, "c": 5.315}, "sites": [["Zr", "1a", 0, 0, 0], ["Ru", "1b", 0, 0, 0.5], ["Ru", "2d", "1/3", "2/3", 0.1813], ["Ga", "2d", "1/3", "2/3", 0.6687]]}}, "notes_on_the_results": {"notes": ["The relaxed crystal is itself among the listed phases, one built by analogy with a form of HfRu₃Ga₂.", "No lower state came from starting with parallel or opposed spins."]}, "run_times": {"relaxation_and_ground_state": ["The learned potential PET-MAD, first guess at the structure, which DFT may not use (6 atoms): 9 s on 4 vCPUs (Intel Xeon).", "r²SCAN single point, 9 runs: from 6 s (6 atoms, 448 k-points, light settings) to 20 s (12 atoms, 243 k-points, spin-polarised, light settings) on 4 vCPUs (AMD EPYC), summing to 94 s.", "r²SCAN single point, 2 runs (12 atoms, spin-polarised, light settings): 10 s (224 k-points) and 13 s (256 k-points) on 16 vCPUs (AMD EPYC).", "r²SCAN relaxation (6 atoms, 525 k-points, 6 steps): 14 s on 4 vCPUs (AMD EPYC).", "r²SCAN single point with band energies (6 atoms, 486 k-points, bands at 250 k-points): 16 s on 4 vCPUs (AMD EPYC).", "Together these used 15 vCPU-minutes."]}}